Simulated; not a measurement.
{"formula": "PaMoO5", "space_group": "C2/c", "property": "effective masses", "method": {"name": "r²SCAN without spin–orbit coupling or phonons, as the bare bands' conductivity masses, averaged over each edge's carriers at 300 K", "program": "The DFT code and BoltzTraP2 26.3.1"}, "notes": ["A carrier's mass is the harmonic mean over directions.", "The distance to the next band is the least at one k-point, among the states within 0.1 eV of the edge.", "The moments are held in their order, which a real crystal may have lost at 300 K. Another order, even of nearly the same energy, can halve or double a heavy mass.", "In reality an actinide's 5f bands are much changed by spin–orbit coupling and by correlation, which are left out, so the figures for any edge that is made of them are only a rough guide.", "The remaining notes are on the crystal's structure and ground state.", "Few compounds of Pa have been made, so a missing competing phase is likelier than usual.", "r²SCAN can choose the wrong magnetic order, or give one to a crystal that really has none."], "caution": "Some of these results are doubtful; see the notes after them.", "structure": {"cell": {"a": 8.813, "b": 6.427, "c": 7.574, "beta": 115.43}, "sites": [["Pa", "4e", 0, 0.4536, 0.25], ["Mo", "4a", 0, 0, 0], ["O", "4e", 0, 0.0676, 0.25], ["O", "8f", 0.0122, 0.2977, 0.9687], ["O", "8f", 0.2453, 0.025, 0.626]], "relaxed_in": "r²SCAN", "starting_structure": "a calculated one from the Alexandria database"}, "values": {"electron_mass_mₑ": 4.4, "electron_masses_by_direction_mₑ": {"along b": 3.3, "along a": 3.4, "normal to the ab plane": 14}, "electron_density_of_states_mass_mₑ": 7.3, "effective_density_of_conduction_states_at_300_K_per_cm3": 4.9e+20, "distance_to_the_next_conduction_band_of_its_spin_eV": 0.0, "hole_mass_mₑ": 2.2, "hole_masses_by_direction_mₑ": {"along b": 1.4, "at 7° from c": 1.7, "at 7° from the normal to the bc plane": 24}, "hole_density_of_states_mass_mₑ": 4.9, "effective_density_of_valence_states_at_300_K_per_cm3": 2.8e+20, "distance_to_the_next_valence_band_of_its_spin_eV": 0.18}, "ground_state": {"method": "r²SCAN", "program": "dft", "energy_above_hull_meV_per_atom": 57, "magnetic_order": "antiferromagnetic"}, "notes_on_the_results": {"notes": ["The gap of these bands, 0.27 eV, is well under HSE06's, 1.32, but HSE06 can overstate the gaps of such compounds, so either may be the nearer.", "The real crystal may be a metal, without these band edges.", "The magnetic cell is twice as large as the crystal's primitive cell. That folds the bands, so the next band can be the same one, brought from another wavevector.", "The remaining notes are on the crystal's structure and ground state.", "The crystal lies 57 meV per atom above another structure of this formula, one built by analogy with a form of UNbO₅, in space group Pcca.", "In its magnetic order, a distortion shifts atoms by up to 0.05 Å, which is averaged out in the structure that is given.", "Without a U, the gap in r²SCAN of a compound with moments on an open d shell can be several times too narrow."], "on_the_method": {"known_error": "We have no test on magnets or on bands as narrow as its electrons', whose masses depend strongly on the functional, and whose real carriers often hop as small polarons."}}, "run_times": {"this_property": ["r²SCAN single point with band energies, 6 runs (28 atoms, 288 k-points, spin-polarised): from 1.9 min (bands at 50 k-points) to 6.3 min (bands at 260 k-points) on 16 vCPUs, summing to 23 min.", "BoltzTraP2, band interpolation and Boltzmann transport (28 atoms, 14 bands, 562 irreducible k-points): 7 s on 4 vCPUs (AMD EPYC).", "Together these used 6.1 vCPU-hours."]}}